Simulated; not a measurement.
{"formula": "MnInF5", "space_group": "C2/c", "property": "magnetic ordering temperature, exchange couplings and magnons", "method": {"name": "r²SCAN+U (U = 1.7 eV on Mn) fit to collinear orders' energies, with a classical Monte Carlo", "program": "The DFT code and UppASD 6.0.2", "known_error": "On oxides and fluorides with a U it was mostly too low, and came within a quarter of the measured ordering temperature for 7 of 9 in our first test but only 1 of 11 in a second, where it gave 0.1 to 2 times the measured one, and it was far too high for a ferromagnetic iodide."}, "notes": ["These values belong to the calculated collinear order, which may well not be the real one, and another order would have others.", "The couplings are from the energies of collinear orders, with the relaxed crystal held. 16 runs were made, in cells of up to 28 atoms. The k-meshes have 24 to 48 points.", "The model leaves out anisotropy, which can hold a collinear order against a small gain.", "The Curie–Weiss temperature is much rougher than an ordering temperature, and can have the wrong sign where couplings compete.", "A coupling's neighbours are the number of such pairs that an atom of its first site has, on average.", "With the same couplings, quantum spins S would have mean-field and Curie–Weiss temperatures (S + 1)/S times as large as these classical ones.", "With a U the couplings and magnons may still be too strong. Classical spins order too low, which can hide that in the temperature.", "The remaining notes are on the crystal's structure and ground state.", "In our tests on five chlorides and bromides, the gap in r²SCAN with a U was up to 1.5 eV too narrow. We have tested no fluoride, whose gap may be several eV too narrow.", "r²SCAN+U can choose the wrong magnetic order, or give one to a crystal that really has none."], "caution": "Some of these results are doubtful; see the notes after them.", "values": {"neel_temperature_K": null, "mean_field_temperature_K": null, "curie_weiss_temperature_K": -16, "model_keeps_the_order": false, "magnon_bandwidth_meV": null, "mean_spins_with_what_they_induce_μB": {"Mn": 5.0}, "chief_couplings": [{"pair": "Mn–Mn", "distance_Å": 3.95, "neighbours": 2, "spins": "opposed", "J_meV": -0.88}, {"pair": "Mn–Mn", "distance_Å": 5.34, "neighbours": 2, "spins": "opposed", "J_meV": -0.12}, {"pair": "Mn–Mn", "distance_Å": 5.55, "neighbours": 4, "spins": "parallel", "J_meV": -0.28}, {"pair": "Mn–Mn", "distance_Å": 5.77, "neighbours": 2, "spins": "opposed", "J_meV": -0.45}, {"pair": "Mn–Mn", "distance_Å": 7.31, "neighbours": 2, "spins": "opposed", "J_meV": -0.03}]}, "structure": {"cell": {"a": 8.978, "b": 6.526, "c": 7.869, "beta": 116.07}, "sites": [["Mn", "4e", 0, 0.472, 0.25], ["In", "4a", 0, 0, 0], ["F", "4e", 0, 0.1211, 0.25], ["F", "8f", 0.0262, 0.3068, 0.9563], ["F", "8f", 0.2498, 0.4532, 0.3602]], "relaxed_in": "r²SCAN+U (U = 1.7 eV on Mn)", "starting_structure": "a calculated one from the Alexandria database"}, "ground_state": {"method": "r²SCAN+U", "program": "dft", "energy_above_hull_meV_per_atom": 39, "magnetic_order": "antiferromagnetic"}, "notes_on_the_results": {"notes": ["They are fitted to E = −Σ J e·e over pairs of unit vectors, so a positive J favours parallel spins. There are 7 couplings, out to 7.9 Å, which take in those of longer bonds. Of the couplings, 2 are too small to tell from none, and taken as none. The fit has no separate term for one bond within that reach. The fit misses the energies by 0.02 meV per spin, where those energies span 3.0 meV per spin.", "All of one atom's couplings add up to: Mn +1.84 meV. In such a sum each counts as positive where it favours this order. In the model, parallel spins lie 2.9 meV per spin above this order, with the structure held.", "Cooled in UppASD, the model ends in a spiral or canted state, 0.16 meV per spin below this order. That gain is 14.7% of the cooled state's energy. In that state the Mn–Mn pairs at 5.55 Å that are parallel in this order have a mean cosine of −0.31, and the Mn–Mn pairs at 5.77 Å that are opposed in this order have a mean cosine of −0.34.", "In a classical Monte Carlo (UppASD) the cooled state orders at 3.5 K, against 8.3 K in mean field. Since that state isn't the collinear order that was calculated, neither of its temperatures is given as a value."]}, "run_times": {"this_property": ["r²SCAN+U single point, 2 runs (14 atoms, 48 k-points, spin-polarised): 18 to 24 s each on 4 vCPUs (AMD EPYC).", "r²SCAN+U single point, 14 runs (28 atoms, spin-polarised): from 9 s (24 k-points) to 21 s (30 k-points) on 16 vCPUs (AMD EPYC), summing to 2.8 min.", "UppASD, classical Heisenberg Monte Carlo temperature scan with the model's ground state (2 spins and 12 couplings per cell, supercells of some thousands of spins): 30 s on 16 vCPUs (AMD EPYC).", "Together these used 55 vCPU-minutes."]}}